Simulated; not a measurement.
{"property": "adsorption energy", "adsorbate": "triazole", "adsorbate_name": "1,2,4-triazole", "adsorbate_formula": "C2H3N3", "surface": "amorphous SiO₂ with 4.1 OH per nm²", "series": ["Adsorption of aromatic rings on amorphous SiO₂ with 4.1 OH per nm², changing the ring", "Adsorption of triazole on hydroxylated amorphous oxides, changing the oxide", "Adsorption of triazole on the metals, nitrides and oxides that meet in selective deposition, changing the surface", "Adsorption of triazole on amorphous SiO₂, changing how the surface is ended"], "definition": "The energy of the slab with one adsorbate, less those of the relaxed clean slab and the free adsorbate, so that a negative one means binding. It has no zero-point, thermal or spin–orbit term.", "method": "Plane-wave PAW DFT, with a dipole correction and Gaussian smearing of 0.01 eV, extrapolated to none. r²SCAN+rVV10 relaxed the slabs at a cutoff of 570 eV with the Γ point. rev-vdW-DF2, RPBE-D3, HSE06-D3 and ωB97M-V are self-consistent single points on those structures, at 510 eV (570 for ωB97M-V). D3 is the dftd3 library's, with zero damping for RPBE and Becke–Johnson damping for HSE06. The free adsorbate is in a box, at Γ. The DFT code's cutoffs are the middle of a smooth edge, and its single points have its search for lower electronic states. The slab's runs have no spin, and that with the adsorbate was tested for a magnetic state.", "slab": "The slab was cut from a glass that the learned potential PET-MAD-S 1.6 quenched from the melt, and that r²SCAN+rVV10 relaxed to zero stress. Its lower part is held, and the cut bonds there are capped with H or OH. That potential chose which silanols to condense, and annealed the top, and r²SCAN+rVV10 then chose among several forms. Its cell has 60 O, 29 Si and 12 H, and one adsorbate on one side, which is 0.69 per nm².", "search": "The learned potential PET-MAD with D3 and another learned potential proposed poses from 240 starts and 48 further moves. DFT took a few steps in 10 trials, and went on to relax 4. The search was for the whole molecule, and didn't look for its reactions, whose products may lie much lower. Starts were put in contact, so a barrier may lie between the gas and a structure here.", "known_errors": "Against 14 measured energies of small molecules on hydroxylated silica, r²SCAN+rVV10 failed our check. It missed them by 0.51 eV on average (95% of their mean), mostly binding too strongly, and changes between like cases by 0.30 eV (326%). The other methods' errors in the energies were 83% in rev-vdW-DF2, 78% in RPBE-D3, 101% in HSE06-D3 and 93% in ωB97M-V. All but one of those cases set a powder against the best site of a small patch of glass, which has deep hollows and strained Si. They leave out additions across a Si–O bond, by a rule made after the first results. On quartz, the one crystal, r²SCAN+rVV10's error was 5%. In 76 adsorptions of molecules on silicon and, less often, its oxide and nitride, mostly weak ones, the mean differences from our values corrected to CCSD(T) were 8% (0.05 eV) for r²SCAN+rVV10, 10% for rev-vdW-DF2, 12% for ωB97M-V, 15% for RPBE-D3 and 17% for HSE06-D3. In 70 random cases, two searches that were at least as thorough as this one differed by over 0.05 eV in five (by up to 1.2 eV, or about 50%), and in a sixth only one of them found a minimum with the molecule whole. So a lower structure is missed in a few per cent or more. In 25 cases, 1.3 to 2 times the area moved the energy by 0.02 eV on average (1%), and 0.19 at most. In 27 cases on nine crystalline faces, a slab half as thick again moved it by 0.01 eV on average (1%) and 0.08 at most, but on rutile TiO₂(110) the thickness moved it by up to 0.3 eV (12%). ", "notes": ["This is one patch of 1.5 nm² of one glass, whose sites differ from each other and from other patches'. It has strained small rings, and hollows about 5 Å deep.", "The energies here count from a higher, metastable form."], "doubts": ["Some of these results are doubtful; see the notes after them."], "adsorption_energy_eV": {"r²SCAN+rVV10": -1.26, "rev-vdW-DF2": -1.17, "RPBE-D3": -1.1, "HSE06-D3": -1.23, "ωB97M-V": -1.25}, "agreement": "The 5 functionals agree on the sign. They span 0.16 eV, or 13% of r²SCAN+rVV10's value.", "log10_of_the_desorption_rate_per_s": {"about": "Only an estimate, which takes the binding energy for the barrier. Its prefactor of 1e16 per second is assumed, and could be off by two or three powers of ten. Each 0.1 eV of error in the energy is about another, and r²SCAN+rVV10 mostly binds too strongly, so the true rate is probably higher, and may lie outside the range. A reaction may come first.", "150 °C": {"r²SCAN+rVV10": 1, "range_over_the_functionals": [1, 3]}, "300 °C": {"r²SCAN+rVV10": 5, "range_over_the_functionals": [5, 6]}}, "in_r²SCAN+rVV10": {"geometry": {"about": "A bond here is a distance within 0.4 Å of the sum of two covalent radii, or 0.3 Å with H.", "binding": "No atom of it is within bonding distance of the surface. It donates 1 hydrogen bond and accepts 2 hydrogen bonds.", "hydrogen_bonds_ang": [{"surface O–H···N": 1.81}, {"surface O–H···N": 1.89}, {"adsorbate N–H···O": 1.92}], "height_of_its_lowest_N_over_the_outermost_O_ang": -0.31, "its_most_changed_bonds_free_and_adsorbed_ang": {"N–H": [[1.006, 1.022]], "C–N": [[1.345, 1.333], [1.318, 1.328], [1.322, 1.319], [1.359, 1.358]], "C–H": [[1.078, 1.076], [1.078, 1.078]]}, "largest_move_in_the_slab_but_for_H_ang": {"O": 1.88}, "shortest_distance_to_its_periodic_images_ang": 7.97}, "parts_of_the_energy_eV": {"straining_the_slab": 0.31, "straining_the_adsorbate": 0.03, "joining_the_two_in_those_shapes": -1.6}, "rVV10's_term_within_the_whole_eV": -0.3, "bader_charges_e": {"net_on_the_adsorbate's_atoms": 0.07, "at_its_closest_bonds_before_and_after": {"adsorbate N (which had bonds to 2 C)": [-1.18, -1.23], "surface H (which had bonds to 1 O)": [0.62, 0.65], "adsorbate N (which had bonds to 1 C and 1 N)": [-0.7, -0.75], "adsorbate H (which had bonds to 1 N)": [0.45, 0.52]}}, "dipole_of_the_free_adsorbate_debye": 2.85, "shift_of_the_vacuum_level_on_adsorption_eV": -0.15, "other_relaxed_structures": [{"binding": "No atom of it is within bonding distance of the surface. It accepts 2 hydrogen bonds.", "energy_from_the_same_zero_eV": -1.15}], "structure": {"about": "In Å, from the slab's nearest atom, with z along the outward normal.", "cell_ang": [[12.048, 0.0, 0.0], [-0.184, 12.041, 0.0], [0.0, 0.0, 32.0]], "adsorbate": ["C 2.80 0.72 -0.03", "N 1.80 -0.20 0.04", "C 2.45 -1.35 0.07", "N 3.76 -1.14 0.02", "N 4.01 0.19 -0.05", "H 2.64 1.78 -0.08", "H 2.00 -2.34 0.13", "H 4.55 -1.78 0.10"], "nearest_atoms_of_the_slab": ["H 0.00 0.00 0.00", "H 5.82 0.67 -0.31", "O 6.44 -2.12 0.27", "H 6.75 -1.19 0.25", "O 1.29 2.22 -2.19", "Si 6.73 -3.05 -1.02", "O -0.97 0.17 -0.12", "O 6.79 0.57 -0.19", "O 5.57 -4.18 -0.94", "O 1.66 4.48 -0.98", "Si 0.50 3.50 -1.52", "O 6.45 -2.18 -2.39", "O 1.05 -0.41 -3.21", "O -0.54 2.80 -0.48", "Si 0.52 1.14 -3.15", "Si -1.37 1.48 -0.99", "O 3.39 4.26 -2.97", "O 1.34 -3.06 -3.64"]}}, "orbital_levels_from_the_vacuum_eV": {"about": "A thin slab's edges differ from a thick crystal's, and may be those of either face. An empty level within 1.2 eV of the vacuum is left out.", "r²SCAN+rVV10": {"clean_slab_over_the_whole_zone": {"highest_filled": -8.15, "lowest_empty": -1.94}, "free_adsorbate": {"highest_filled": -6.96}, "with_the_adsorbate_on_the_mesh": {"highest_filled": -7.8, "lowest_empty": -1.76, "shares_of_those_on_the_adsorbate": [0.97, 0.08]}}, "HSE06": {"clean_slab_over_the_whole_zone": {"highest_filled": -9.09, "lowest_empty": -1.75}, "free_adsorbate": {"highest_filled": -7.57}, "with_the_adsorbate_on_the_mesh": {"highest_filled": -8.35, "lowest_empty": -1.55, "shares_of_those_on_the_adsorbate": [0.98, 0.04]}}}, "notes_on_the_results": {"doubts": ["An atom of the slab more than 5 Å from the adsorbate moved by 0.5 Å, so the value may depend on the size of the cell."]}, "runs_below": "They are those on the slab with its adsorbate, and any that ran out of memory. The references' had like inputs, and are left out with their warnings. The first steps were stopped after six on purpose, which the DFT code can call a failure.", "run_times": ["relaxations with a learned potential, and not DFT (109 atoms): 26 s on one shared H100.", "search for poses with the learned potential PET-MAD-S 1.6.0 and D3 (109 atoms): 2,049 s on 16 vCPUs (AMD EPYC).", "r²SCAN+rVV10 first steps from several poses in the DFT code, 3 runs (109 atoms): 189 to 396 s each on 8 vCPUs (AMD EPYC).", "r²SCAN+rVV10 relaxation, 4 runs (109 atoms): 102 to 247 s each on 8 vCPUs (AMD EPYC).", "r²SCAN+rVV10 single point, 3 runs (109 atoms): 116 to 153 s each on 8 vCPUs (AMD EPYC).", "rev-vdW-DF2 and RPBE single points (109 atoms): 53 s on 8 vCPUs (AMD EPYC).", "HSE06 single point (109 atoms): 14 s on one H100.", "ωB97M-V single point (109 atoms): 20 s on one H100."]}